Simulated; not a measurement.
{"material": "Pm-3n W(100) on I4/mcm W₅Si₃(100)", "family": "joints between two conductors", "design": {"substrate": "W5Si3", "film": "W Pm-3n", "fit": 1}, "method": "One abrupt interface between two stoichiometric slabs in vacuum, at 0 K, with the film strained to the substrate. Indices are on the axes of each space group's standard setting. Each crystal was relaxed beforehand in r²SCAN+rVV10 in VASP. The learned potential PET-MAD ranked its faces and endings, and with D3 chose the arrangement, and but for magnetic metals and some other magnets set the film's thinning and inner displacements and each slab's far face, which DFT holds as they are. r²SCAN+rVV10 in our DFT code (PAW, 480 eV, dipole correction) relaxed up to 6 Å on each side of the interface, and the same atoms of each slab alone, for up to three pairs of endings. The values are those of the pair with the highest work of separation less the cost of its two cuts, which is the potential's less what the bare slabs gain in DFT.", "check_against_measurements": {"summary": "The works were compared with published values for 30 pairs. The 6 pairs of solid elements, whose values rest on estimated surface energies, were 0.27 J/m² off (root mean square), but the 24 of a metal on a carbide, nitride or boride, mostly measured as liquid drops and then raised by 28% (the median by which the solid metals' calculated surface energies exceed their liquids' measured surface tensions), were 1.3 J/m² too high on average, and their differences hardly beat predicting none (1.15 against 1.26 J/m²). The work functions of 41 faces, nearly all of elements, were 0.31 eV off, and 0.11 eV too low on average. Works between other compounds, and the distance, are unchecked. About a fifth of the library was added after this comparison: most of its magnets, ordered alloys and semimetals, every crystal of over 24 atoms, and those with Pr, Nd or a noble gas.", "properties": {"work of separation": {"bar": "missed, with an error in a change of 1.18 J/m², against a bar of 0.45 and 1.44 for predicting no change", "least_change_taken_as_resolved": "1.45 J/m²"}, "contact potential": {"bar": "missed, with an error in a change of 0.41 eV, against a bar of 0.30 and 0.82 for predicting no change", "least_change_taken_as_resolved": "0.45 eV"}}}, "warnings": ["Nothing tests how far the two crystals would react in time, or whether this interface could be grown. Other faces, endings or oxygen contents can give very different values."], "substrate": {"formula": "W5Si3", "space_group": "I4/mcm", "lattice_lengths_A": [9.595, 9.595, 4.925], "face": "(100)", "cells_in_the_ending": 1, "outer_planes_before_relaxing": "W₂, Si₂ at 1.0 Å, W₂ at 1.9 Å, W₂Si₂ at 2.7 Å", "on_the_relaxed_bare_face": "each element's outermost atom lies at a depth of 0.0 Å for W and 0.5 Å for Si", "bare_work_function_eV": 4.41}, "film": {"formula": "W", "space_group": "Pm-3n", "lattice_lengths_A": [5.037, 5.037, 5.037], "face": "(100)", "cells_in_the_ending": 1, "outer_planes_before_relaxing": "W, W₃ at 1.3 Å, W at 2.5 Å", "note": "The lattice lengths are the unstrained crystal's, and the bare levels the strained film's.", "bare_work_function_eV": 4.34}, "fit": "2 cells of W(100) on 1 of W₅Si₃(100), with [010] along [001], in 47.3 Å² and 88 atoms; the film is strained by −2.2% and −4.8% in the plane and +2.2% along its normal", "values": {"work_of_separation_J_per_m2": 4.05, "shortest_distance_across_A": 2.38, "contact_potential_eV": -0.07}, "standard_errors": {"work_of_separation_J_per_m2": 0.02, "contact_potential_eV": 0.47, "shortest_distance_across_A": 0.07}, "definitions": {"work_of_separation_J_per_m2": "The energy to part the interface into two relaxed slabs, with the film still strained.", "shortest_distance_across_A": "The shortest distance between an atom of the substrate and one of the film.", "contact_potential_eV": "The film's work function less the substrate's, on the bare faces that join.", "standard_errors": "Rough allowances for tied endings, a field in a slab, charge in r²SCAN's bands or a semimetal's gap on the k-mesh. They aren't statistical, and leave out the method's own error."}, "search": ["the learned potential PET-MAD, with D3's dispersion, relaxed 32 placings of 2 pairs of endings, and has a work of separation of 4.21 J/m² for this one", "W₅Si₃ ends, before relaxing and in one cell of its face, in W₂, Si₂ at 1.0 Å, W₂ at 1.9 Å, W₂Si₂ at 2.7 Å", "W ends, before relaxing and in one cell of its face, in W, W₃ at 1.3 Å, W at 2.5 Å"], "other_endings": ["in the same DFT with W ending in W₃, W at 1.3 Å, W₃ at 2.5 Å, which ranks 0.03 J/m² behind: contact potential +0.87 eV and work of separation 4.09 J/m², with a bare work function of 5.28 eV for W and W–W nearest across (its joined cell's furthest atom, of W, moved 0.79 Å)", "another pair of endings ties with the first, in this ranking or in the potential's alone, so its values could have come first"], "bonding": "shortest distance across 2.38 Å (W–Si, the film's atom first); contacts within 1.17 times their covalent radii and 0.7 Å of both atoms' shortest: W–Si 8.5 per nm² at 2.38–3.07 Å, W–W 21.2 per nm² at 2.63–3.06 Å", "structure": {"cell_A": [[4.925, 0.0, 0.0], [0.0, 9.595, 0.0], [0.0, 0.0, 40.32]], "symbols": "W W Si Si W W W W Si Si W W Si Si W W W W Si Si W W W W Si Si W W Si Si W W W W Si Si W W W W Si Si W W Si Si W W W W W W W W W W W W W W W W W W W W W W W W W W W W W W W W W W W W W W W W W W", "substrate_atoms": 48, "positions_from_the_learned_potential_A": [[0.0, 4.18, 6.63], [2.47, 5.42, 6.63], [2.46, 2.99, 7.27], [0.01, 6.6, 7.27], [2.46, 7.38, 8.3], [0.0, 2.22, 8.3], [1.23, 4.8, 9.01], [3.7, 4.8, 9.01], [1.23, 0.0, 8.65], [3.69, 0.0, 8.65], [2.46, 2.12, 9.66], [0.0, 7.48, 9.66], [2.47, 6.44, 10.61], [0.0, 3.16, 10.61], [2.46, 8.93, 11.01], [4.92, 0.66, 11.01], [0.0, 5.54, 11.6], [2.46, 4.06, 11.61], [4.93, 7.99, 12.12], [2.46, 1.61, 12.12], [4.93, 2.65, 13.01], [2.46, 6.94, 13.01], [3.69, 0.0, 13.73], [1.23, 0.0, 13.73], [3.69, 4.8, 13.73], [1.23, 4.8, 13.73], [4.93, 6.94, 14.46], [2.46, 2.65, 14.46], [0.0, 1.61, 15.38], [2.46, 7.99, 15.29], [0.0, 4.05, 15.85], [2.46, 5.53, 15.86], [2.46, 0.65, 16.45], [0.0, 8.91, 16.44], [2.46, 3.13, 16.89], [0.0, 6.39, 16.87], [2.46, 7.5, 17.69], [0.0, 2.13, 17.9], [1.22, 4.73, 18.47], [3.7, 4.73, 18.47], [1.23, 9.59, 18.78], [3.7, 9.59, 18.78], [2.47, 2.16, 19.23], [0.0, 7.42, 19.11], [2.46, 6.55, 19.91], [4.92, 2.93, 20.54], [0.0, 5.55, 20.98], [2.46, 4.26, 20.94], [0.0, 6.75, 33.69], [3.7, 9.14, 33.5], [1.24, 9.15, 33.5], [2.46, 6.75, 32.56], [2.47, 9.15, 31.08], [0.0, 7.94, 31.1], [0.0, 5.55, 31.1], [2.47, 6.75, 29.86], [0.0, 6.75, 28.55], [3.7, 9.15, 28.55], [1.23, 9.15, 28.55], [2.46, 6.74, 27.29], [2.46, 9.16, 26.03], [0.0, 7.94, 26.02], [4.92, 5.55, 25.98], [2.46, 6.73, 24.76], [0.0, 6.8, 23.38], [3.7, 9.17, 23.57], [1.24, 9.17, 23.57], [2.46, 6.87, 22.28], [0.0, 1.95, 33.69], [3.7, 4.35, 33.5], [1.24, 4.35, 33.5], [2.46, 1.95, 32.56], [2.47, 4.35, 31.08], [0.0, 3.14, 31.1], [0.0, 0.75, 31.1], [2.47, 1.95, 29.86], [0.0, 1.95, 28.55], [3.7, 4.35, 28.55], [1.23, 4.35, 28.55], [2.46, 1.96, 27.24], [2.46, 4.34, 25.99], [0.0, 3.14, 25.93], [4.92, 0.76, 25.97], [2.46, 1.98, 24.63], [0.0, 1.93, 23.19], [3.7, 4.35, 23.43], [1.23, 4.35, 23.43], [2.47, 1.84, 21.98]], "relaxed_positions_A": [[0.0, 4.18, 6.63], [2.47, 5.42, 6.63], [2.46, 2.99, 7.27], [0.01, 6.6, 7.27], [2.46, 7.38, 8.3], [0.0, 2.22, 8.3], [1.23, 4.8, 9.01], [3.7, 4.8, 9.01], [1.23, 0.0, 8.65], [3.69, 0.0, 8.65], [2.46, 2.12, 9.66], [0.0, 7.48, 9.66], [2.47, 6.44, 10.61], [0.0, 3.16, 10.61], [2.46, 8.93, 11.01], [4.92, 0.66, 11.01], [0.0, 5.54, 11.6], [2.46, 4.06, 11.61], [4.93, 7.99, 12.12], [2.46, 1.61, 12.12], [4.93, 2.65, 13.01], [2.46, 6.94, 13.01], [3.69, 0.0, 13.73], [1.23, 0.0, 13.73], [3.69, 4.8, 13.73], [1.23, 4.8, 13.73], [4.93, 6.94, 14.46], [2.46, 2.65, 14.46], [0.0, 1.6, 15.37], [2.46, 7.99, 15.3], [0.0, 4.03, 15.86], [2.46, 5.52, 15.88], [2.46, 0.66, 16.43], [-0.0, 8.91, 16.43], [2.46, 3.13, 16.9], [0.0, 6.39, 16.87], [2.46, 7.5, 17.71], [0.0, 2.17, 17.87], [1.22, 4.75, 18.49], [3.7, 4.75, 18.49], [1.23, 9.62, 18.8], [3.7, 9.62, 18.8], [2.46, 2.18, 19.25], [0.0, 7.44, 19.12], [2.46, 6.56, 19.92], [4.93, 2.96, 20.54], [0.0, 5.6, 20.98], [2.46, 4.26, 20.97], [0.0, 6.76, 33.72], [3.7, 9.16, 33.52], [1.24, 9.16, 33.52], [2.46, 6.76, 32.58], [2.46, 9.16, 31.1], [0.0, 7.96, 31.13], [-0.0, 5.57, 31.13], [2.46, 6.76, 29.88], [0.0, 6.76, 28.57], [3.69, 9.16, 28.57], [1.23, 9.16, 28.57], [2.46, 6.76, 27.32], [2.46, 9.17, 26.02], [0.0, 7.96, 26.01], [4.93, 5.56, 26.01], [2.46, 6.74, 24.78], [0.0, 6.81, 23.39], [3.68, 9.19, 23.52], [1.25, 9.19, 23.53], [2.46, 6.85, 22.29], [0.0, 1.97, 33.72], [3.7, 4.36, 33.52], [1.24, 4.37, 33.52], [2.46, 1.96, 32.58], [2.46, 4.36, 31.1], [0.0, 3.16, 31.13], [-0.0, 0.77, 31.13], [2.46, 1.97, 29.88], [0.0, 1.96, 28.57], [3.69, 4.36, 28.57], [1.23, 4.36, 28.57], [2.46, 1.97, 27.29], [2.46, 4.34, 26.01], [0.0, 3.16, 25.97], [4.92, 0.77, 25.98], [2.46, 1.99, 24.67], [0.0, 1.94, 23.22], [3.69, 4.36, 23.46], [1.23, 4.36, 23.46], [2.46, 1.83, 21.99]], "largest_force_eV_per_A": 0.062}, "run_times": ["structure search with the learned potential PET-MAD and D3 (88 atoms): 181 s on 16 vCPUs (AMD EPYC).", "r²SCAN+rVV10 relaxation of a slab in our DFT code, 5 runs (40 to 88 atoms): 63 to 290 s each on 16 vCPUs (AMD EPYC, Intel Xeon).", "r²SCAN+rVV10 single point of a slab in our DFT code, 5 runs (40 to 88 atoms): 36 to 371 s each on 16 vCPUs (AMD EPYC, Intel Xeon)."]}